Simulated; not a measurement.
{"material": "amorphous Cu₅₀Nb₁₂.₅Ni₁₂.₅Ti₁₂.₅Zr₁₂.₅", "nominal_atomic_percent": {"Cu": 50.0, "Nb": 12.5, "Ni": 12.5, "Ti": 12.5, "Zr": 12.5}, "how_its_cells_were_made": "The learned potential PET-MAD-S 1.6 cooled 6 melts of about 96 atoms (starting temperature 1800 to 2000 K) at 14 to 43 K/ps, with its pressure corrected to DFT's, to 45% of their starting temperature, and then to 300 K in a few ps. VASP, in r²SCAN at one k-point, without spin, then relaxed each glass's atoms and volume at 0 K. So fast a quench leaves more disorder than a real glass has, and the composition may really crystallise or unmix.", "cell": "Number 2 of 6. One cell's values scatter about the glass's.", "atoms_in_the_cell": {"Cu": 48, "Nb": 12, "Ni": 12, "Ti": 12, "Zr": 12}, "structure": {"method": "A learned potential's quench, relaxed in r²SCAN by VASP.", "cubic_cell_side_angstrom": 11.146, "positions_angstrom": {"Cu": [[1.04, 8.7, 5.57], [0.49, 0.25, 9.47], [2.47, 3.33, 0.51], [10.36, 9.72, 10.91], [5.37, 2.78, 3.21], [1.58, 0.95, 4.08], [3.02, 6.1, 8.36], [2.02, 7.9, 9.83], [3.86, 1.96, 5.0], [5.87, 5.29, 0.0], [2.58, 8.25, 7.34], [4.81, 5.14, 2.18], [9.7, 3.02, 5.23], [10.36, 10.48, 5.9], [10.5, 4.3, 9.21], [9.53, 10.97, 8.26], [10.46, 7.05, 6.12], [11.02, 3.78, 0.5], [7.03, 3.75, 1.72], [1.71, 10.17, 11.12], [8.67, 3.5, 7.68], [10.86, 5.13, 4.45], [10.85, 4.63, 6.82], [9.52, 8.4, 1.86], [4.87, 9.63, 3.19], [9.22, 2.63, 1.59], [1.04, 2.56, 9.88], [5.89, 0.59, 4.38], [0.01, 3.12, 3.04], [0.56, 6.33, 8.27], [8.8, 5.13, 5.68], [2.85, 2.75, 2.84], [10.22, 1.07, 4.01], [7.13, 8.99, 2.73], [0.41, 7.29, 3.71], [2.36, 10.14, 2.5], [6.68, 4.67, 6.77], [7.8, 2.04, 3.55], [5.78, 5.63, 8.68], [3.89, 4.62, 10.01], [5.21, 7.54, 1.52], [8.71, 8.72, 9.21], [7.31, 6.88, 5.98], [8.75, 8.87, 6.68], [8.2, 11.0, 10.39], [2.56, 1.62, 7.04], [3.97, 0.7, 2.76], [6.18, 2.77, 5.53]], "Nb": [[7.18, 8.92, 0.2], [4.04, 3.95, 7.13], [10.01, 6.87, 10.66], [0.04, 9.84, 3.53], [10.15, 5.76, 1.95], [4.72, 6.88, 6.4], [3.92, 4.74, 4.63], [1.58, 3.35, 5.22], [6.88, 10.25, 8.19], [6.37, 0.44, 1.68], [5.19, 1.02, 7.28], [7.56, 6.41, 1.75]], "Ni": [[1.72, 3.96, 8.03], [7.73, 1.44, 8.63], [3.22, 6.38, 0.61], [7.44, 6.79, 10.12], [8.8, 4.34, 3.33], [5.86, 7.14, 3.91], [6.72, 7.82, 8.02], [4.77, 9.25, 7.4], [7.41, 2.11, 11.04], [3.38, 0.89, 0.29], [1.27, 10.72, 7.0], [8.63, 10.18, 4.18]], "Ti": [[5.64, 0.44, 10.12], [4.23, 9.78, 0.7], [1.42, 5.35, 10.42], [8.84, 7.52, 4.14], [4.92, 2.75, 0.66], [8.84, 6.25, 8.11], [3.56, 2.23, 9.32], [8.39, 4.49, 10.72], [6.73, 4.98, 4.11], [9.71, 1.86, 10.18], [6.16, 3.14, 9.06], [1.84, 6.05, 5.89]], "Zr": [[8.15, 0.89, 6.03], [1.81, 5.13, 2.49], [3.09, 10.51, 8.84], [9.11, 11.09, 1.79], [3.28, 7.53, 3.58], [6.36, 9.33, 5.42], [1.13, 7.96, 1.14], [0.03, 8.88, 8.25], [3.23, 10.34, 5.41], [11.09, 1.94, 7.35], [0.87, 1.17, 1.34], [4.76, 7.75, 9.8]]}}, "density": {"method": "The volume that VASP's r²SCAN gave after the learned potential's quench.", "known_error": "Against 31 measured amorphous metals it was 3% high on average, and its root-mean-square error in a change was 9%.", "g_per_cm3": 7.84}, "resistivity": {"method": "Calculated by the Kubo–Greenwood formula, in r²SCAN without spin, by our plane-wave PAW DFT code, at 500 eV on a shifted 3×3×3 mesh. The formula's delta function is broadened to a half-width of 0.1 eV at 1/e of its height. The conductivity is averaged over the axes. The structure is VASP's relaxed one, with no thermal motion, so the temperature enters only by the Fermi function. Spin–orbit coupling, localisation beyond the cell, and a real sample's impurities, voids and surfaces are left out.", "known_error": "It narrowly missed our bar on 93 measured amorphous metals with under 40% of Mn, Fe and Co. It was about 10% low on average, and the root-mean-square error of the logarithm was 26% (32% among films), against 53% for one constant. By a split made afterwards, the 71 that are based on transition metals give 21% against 28%, with 83% of clearly different pairs in the right order, where our bar is 85%. All ten that measure over 300 µΩ cm came out at 0.4 to 0.7 of that. Only one of the 93 held nitrogen, and none was a boride or phosphide of an early transition metal.", "at_300_k_microohm_cm": 163.0, "at_other_broadenings_microohm_cm": {"0.05 eV": 167.0, "0.2 eV": 160.0, "0.4 eV": 156.0}, "notes_on_the_results": {"cautions": ["Among the checked alloys that were calculated at 100 to 200 µΩ cm, one constant did as well as this method (22%), so a small difference from another such alloy may not be real."]}}, "density_of_states": {"method": "Our sums over the same levels, in r²SCAN without spin, by our plane-wave PAW DFT code, each broadened by exp(−x²/s²) with s = 0.15 eV, and counting both spins.", "known_error": "It wasn't checked against measurements. A measured Sommerfeld coefficient is larger than the bare one, by the electrons' coupling to vibrations and spins.", "at_the_fermi_level_per_ev_and_atom": 0.72}, "run_times": ["r²SCAN ground state and Kubo–Greenwood sums in our DFT code (96 atoms): 307 s on 16 vCPUs (AMD EPYC)."]}